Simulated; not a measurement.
{"material": "Nb(110) on MgF₂(101) (rutile structure)", "family": "metal films on oxides and halides", "design": {"metal": "Nb(110)", "substrate": "MgF2(101)"}, "interface": "Nb(110) on MgF₂(101) (rutile structure)", "metal_structure": "bcc", "model": "A clean film on a clean face, at 0 K. It is strained to a common cell with at least six of its atoms to a layer, and never to a smaller one or a multiple of that, even where the two lattices match, so it usually meets the face at many different sites. The work of adhesion is the work to part them, or twice the metal's surface energy if that is less. The contact angle follows from it by the Young–Dupré equation.", "method": "r²SCAN+rVV10 with PAW at 450 eV, in the DFT code. The learned potential PET-MAD searched for the face's reconstruction and the film's placing, and DFT relaxed the lowest that it found, with the ceramic's lower half held and the film's outer layers rigid. There is no dipole correction. Each material's crystal and surface energy, and an insulator's band edges, were calculated once beforehand, and aren't among this design's timed runs.", "check_against_measurements": {"summary": "The work of adhesion was compared with published wetting, mostly read at second hand (Harding 1970, Ogino 1973, Li 1992, Gladkikh 2015, and others). Nearly all is of liquid drops, whose works were divided by 0.78, the median ratio of the liquids' measured tensions to the calculated surface energies. On 46 pairs, changes were 0.73 J/m² off, against 0.84 for predicting none, but changes of substrate alone were no better than predicting none, and Fe, Co and Ni on silica came out about 1 J/m² too low. So the least change is supported only for a change of metal. A single contact angle, fitted to all pairs, does better, at 0.60. Pairs that reacted in the laboratory were left out, though some are allowed here, such as Ti on MgO. The angle was not scored, and the height and the barrier are unchecked. Three pairs that were found later, on Y₂O₃ and BaTiO₃, were missed by 0.4 to 0.6 J/m², and leave those figures nearly as they are. Only 16 of the listed crystals were compared, so the rest are unchecked, as are films of Sb, Bi and compounds.", "properties": {"work of adhesion": {"bar": "missed, with an error in a change of 0.73 J/m² where at most 0.45 was allowed, and 73% of signs right where 80% were needed", "least_change_taken_as_resolved": "0.8 J/m²"}}, "failed": {"a work of adhesion's change between two substrates": "an error in a change of 0.68 J/m², against a bar of 0.45 and 0.60 for predicting no change"}}, "work_of_adhesion_J_per_m2": 0.85, "work_to_part_J_per_m2": 0.85, "work_to_part_before_sides_relax_J_per_m2": 1.24, "work_to_part_by_PET_MAD_J_per_m2": 0.49, "given_back_as_sides_relax_J_per_m2": {"film": 0.1, "ceramic": 0.28}, "contact_angle_degrees": 131, "metal_surface_energy_J_per_m2": 2.48, "ceramic_surface_energy_mean_of_both_faces_J_per_m2": 1.01, "first_layer_above_highest_ceramic_atom_angstrom": 1.96, "first_layer_to_nearest_ceramic_atom": {"Nb–F": {"least_angstrom": 2.32, "mean_angstrom": 2.48, "film_atoms": 10, "film_atoms_near_the_least": 10, "near_means_within_angstrom": 0.35}, "Nb–Mg": {"least_angstrom": 3.04, "mean_angstrom": 3.24, "film_atoms": 10, "film_atoms_near_the_least": 8, "near_means_within_angstrom": 0.35}}, "in_the_top_angstrom_of_a_cell_of_the_bare_face": "2 F and 2 Mg", "area_angstrom2": 76.2, "film_principal_strains": [0.0043, -0.0121], "angle_as_laid_between_film_shortest_in_plane_bond_and_face_shortest_repeat_degrees": 35.7, "k_mesh": [6, 2, 1], "electron_barrier_with_HSE06_edges_eV": 2.63, "ceramic_HSE06_gap_on_its_mesh_eV": 9.54, "barrier_range_over_the_middle_atoms_eV": 0.24, "barrier_definition": "The bulk's HSE06 conduction edge, lined up on the electrostatic potential at the slab's middle atoms, less the slab's r²SCAN+rVV10 Fermi level. The range is the span of those atoms' line-ups. That span is between single sites of a thin, relaxed slab, and isn't the mean's error. In 173 test designs the innermost atoms alone moved the mean by at most about 0.25 eV.", "bulk_HSE06_and_r2SCAN_edges_seconds_on_16_CPUs": 7, "structure_relaxed_by_PET_MAD": {"cell_angstrom": [[0.0, 4.604, 0.0], [-16.549, 0.0, 0.0], [0.0, 0.0, 29.501]], "elements": ["F", "F", "F", "F", "F", "F", "Mg", "Mg", "Mg", "Mg", "Mg", "Mg", "F", "F", "F", "F", "F", "F", "F", "F", "F", "F", "F", "F", "Mg", "Mg", "Mg", "Mg", "Mg", "Mg", "F", "F", "F", "F", "F", "F", "F", "F", "F", "F", "F", "F", "Mg", "Mg", "Mg", "Mg", "Mg", "Mg", "F", "F", "F", "F", "F", "F", "F", "F", "F", "F", "F", "F", "Mg", "Mg", "Mg", "Mg", "Mg", "Mg", "F", "F", "F", "F", "F", "F", "Nb", "Nb", "Nb", "Nb", "Nb", "Nb", "Nb", "Nb", "Nb", "Nb", "Nb", "Nb", "Nb", "Nb", "Nb", "Nb", "Nb", "Nb", "Nb", "Nb", "Nb", "Nb", "Nb", "Nb", "Nb", "Nb", "Nb", "Nb", "Nb", "Nb", "Nb", "Nb", "Nb", "Nb", "Nb", "Nb", "Nb", "Nb", "Nb", "Nb"], "positions_angstrom": [[-4.519, 3.222, 5.502], [-10.035, 3.222, 5.502], [-15.551, 3.222, 5.502], [-1.76, 3.686, 5.5], [-7.276, 3.686, 5.5], [-12.792, 3.686, 5.5], [-0.538, 2.434, 6.284], [-6.055, 2.434, 6.284], [-11.571, 2.434, 6.284], [-3.295, 4.47, 6.286], [-8.812, 4.47, 6.286], [-14.328, 4.47, 6.286], [-2.177, 1.402, 6.948], [-7.694, 1.402, 6.948], [-13.21, 1.402, 6.948], [-4.936, 0.9, 6.948], [-10.452, 0.9, 6.948], [-15.969, 0.9, 6.948], [-0.666, 3.208, 8.078], [-6.182, 3.208, 8.078], [-11.699, 3.208, 8.078], [-3.423, 3.697, 8.079], [-8.939, 3.697, 8.079], [-14.456, 3.697, 8.079], [-2.265, 2.274, 8.786], [-7.782, 2.274, 8.786], [-13.298, 2.274, 8.786], [-5.024, 0.027, 8.784], [-10.54, 0.027, 8.784], [-16.056, 0.027, 8.784], [-3.857, 1.394, 9.56], [-9.373, 1.394, 9.56], [-14.889, 1.394, 9.56], [-1.098, 0.908, 9.56], [-6.615, 0.908, 9.56], [-12.131, 0.908, 9.56], [-2.306, 3.164, 10.597], [-7.845, 3.194, 10.592], [-13.36, 3.191, 10.61], [-5.077, 3.705, 10.584], [-10.609, 3.726, 10.601], [-16.115, 3.739, 10.603], [-3.936, 2.277, 11.286], [-9.456, 2.311, 11.324], [-14.986, 2.317, 11.328], [-1.193, 4.619, 11.299], [-6.689, 4.59, 11.312], [-12.223, 4.625, 11.336], [-0.068, 1.447, 12.108], [-5.517, 1.368, 12.101], [-11.044, 1.421, 12.155], [-2.824, 0.84, 12.073], [-8.247, 0.936, 12.139], [-13.848, 0.905, 12.133], [-3.95, 3.11, 13.1], [-9.535, 3.307, 13.123], [-15.08, 3.214, 13.19], [-1.229, 3.792, 13.148], [-6.737, 3.656, 13.147], [-12.312, 3.744, 13.176], [-0.218, 2.332, 13.872], [-5.528, 2.253, 13.858], [-11.122, 2.378, 13.906], [-2.897, -0.064, 13.858], [-8.305, 0.015, 13.889], [-13.958, 0.032, 13.915], [-1.936, 1.504, 14.524], [-6.984, 1.297, 14.697], [-12.709, 1.405, 14.588], [-4.487, 0.688, 14.656], [-9.719, 1.143, 14.608], [-15.6, 0.987, 14.642], [-11.065, 3.744, 17.069], [-12.685, 6.06, 16.759], [-14.32, 3.661, 17.153], [-15.893, 5.988, 16.825], [-17.586, 3.74, 17.071], [-19.203, 6.212, 16.671], [-20.981, 3.834, 16.952], [-22.731, 6.111, 16.817], [-24.334, 3.705, 17.164], [-9.488, 6.061, 16.769], [-9.382, 3.763, 19.292], [-11.031, 6.068, 19.266], [-12.677, 3.75, 19.297], [-14.34, 6.037, 19.296], [-16.004, 3.745, 19.307], [-17.668, 6.084, 19.231], [-19.314, 3.8, 19.21], [-20.944, 6.114, 19.197], [-22.581, 3.78, 19.259], [-24.253, 6.068, 19.267], [-11.025, 3.774, 21.67], [-12.68, 6.076, 21.67], [-14.335, 3.774, 21.67], [-15.99, 6.076, 21.67], [-17.645, 3.774, 21.67], [-19.3, 6.076, 21.67], [-20.954, 3.774, 21.67], [-22.609, 6.076, 21.67], [-24.264, 3.774, 21.67], [-9.37, 6.076, 21.67], [-9.37, 3.774, 24.001], [-11.025, 6.076, 24.001], [-12.68, 3.774, 24.001], [-14.335, 6.076, 24.001], [-15.99, 3.774, 24.001], [-17.645, 6.076, 24.001], [-19.3, 3.774, 24.001], [-20.954, 6.076, 24.001], [-22.609, 3.774, 24.001], [-24.264, 6.076, 24.001]]}, "structure_relaxed_by_DFT": {"cell_angstrom": [[0.0, 4.604, 0.0], [-16.549, 0.0, 0.0], [0.0, 0.0, 29.501]], "elements": ["F", "F", "F", "F", "F", "F", "Mg", "Mg", "Mg", "Mg", "Mg", "Mg", "F", "F", "F", "F", "F", "F", "F", "F", "F", "F", "F", "F", "Mg", "Mg", "Mg", "Mg", "Mg", "Mg", "F", "F", "F", "F", "F", "F", "F", "F", "F", "F", "F", "F", "Mg", "Mg", "Mg", "Mg", "Mg", "Mg", "F", "F", "F", "F", "F", "F", "F", "F", "F", "F", "F", "F", "Mg", "Mg", "Mg", "Mg", "Mg", "Mg", "F", "F", "F", "F", "F", "F", "Nb", "Nb", "Nb", "Nb", "Nb", "Nb", "Nb", "Nb", "Nb", "Nb", "Nb", "Nb", "Nb", "Nb", "Nb", "Nb", "Nb", "Nb", "Nb", "Nb", "Nb", "Nb", "Nb", "Nb", "Nb", "Nb", "Nb", "Nb", "Nb", "Nb", "Nb", "Nb", "Nb", "Nb", "Nb", "Nb", "Nb", "Nb", "Nb", "Nb"], "positions_angstrom": [[-4.519, 3.222, 5.502], [-10.035, 3.222, 5.502], [-15.551, 3.222, 5.502], [-1.76, 3.686, 5.5], [-7.276, 3.686, 5.5], [-12.792, 3.686, 5.5], [-0.538, 2.434, 6.284], [-6.055, 2.434, 6.284], [-11.571, 2.434, 6.284], [-3.295, 4.47, 6.286], [-8.812, 4.47, 6.286], [-14.328, 4.47, 6.286], [-2.177, 1.402, 6.948], [-7.694, 1.402, 6.948], [-13.21, 1.402, 6.948], [-4.936, 0.9, 6.948], [-10.452, 0.9, 6.948], [-15.969, 0.9, 6.948], [-0.666, 3.208, 8.078], [-6.182, 3.208, 8.078], [-11.699, 3.208, 8.078], [-3.423, 3.697, 8.079], [-8.939, 3.697, 8.079], [-14.456, 3.697, 8.079], [-2.265, 2.274, 8.786], [-7.782, 2.274, 8.786], [-13.298, 2.274, 8.786], [-5.024, 0.027, 8.784], [-10.54, 0.027, 8.784], [-16.056, 0.027, 8.784], [-3.857, 1.394, 9.56], [-9.373, 1.394, 9.56], [-14.889, 1.394, 9.56], [-1.098, 0.908, 9.56], [-6.615, 0.908, 9.56], [-12.131, 0.908, 9.56], [-2.334, 3.193, 10.559], [-7.855, 3.202, 10.558], [-13.368, 3.212, 10.561], [-5.093, 3.691, 10.56], [-10.609, 3.709, 10.556], [-16.13, 3.701, 10.558], [-3.928, 2.281, 11.324], [-9.447, 2.303, 11.325], [-14.967, 2.322, 11.337], [-1.172, 4.598, 11.325], [-6.691, 4.58, 11.337], [-12.202, 4.621, 11.322], [0.024, 1.355, 12.15], [-5.513, 1.351, 12.112], [-11.023, 1.399, 12.126], [-2.747, 0.897, 12.129], [-8.25, 0.94, 12.149], [-13.79, 0.944, 12.105], [-4.031, 3.19, 13.065], [-9.556, 3.29, 13.038], [-15.076, 3.276, 13.093], [-1.278, 3.608, 13.039], [-6.804, 3.616, 13.092], [-12.304, 3.712, 13.065], [-0.114, 2.319, 13.897], [-5.591, 2.273, 13.871], [-11.115, 2.402, 13.876], [-2.838, -0.112, 13.875], [-8.388, -0.03, 13.893], [-13.872, 0.027, 13.862], [-1.553, 1.162, 14.699], [-7.047, 1.17, 14.805], [-12.626, 1.41, 14.618], [-4.342, 0.885, 14.626], [-9.831, 1.119, 14.696], [-15.319, 1.103, 14.791], [-10.889, 4.503, 16.673], [-12.59, 7.006, 16.718], [-14.276, 4.487, 16.896], [-15.821, 6.937, 16.85], [-17.577, 4.446, 16.705], [-19.173, 6.94, 16.664], [-20.869, 4.422, 16.716], [-22.55, 6.94, 16.884], [-24.095, 4.49, 16.849], [-9.3, 6.992, 16.696], [-9.275, 4.553, 19.029], [-10.911, 6.917, 19.016], [-12.55, 4.564, 19.044], [-14.206, 6.886, 19.076], [-15.908, 4.539, 19.07], [-17.552, 6.869, 19.032], [-19.193, 4.511, 19.018], [-20.826, 6.862, 19.04], [-22.477, 4.536, 19.074], [-24.183, 6.88, 19.064], [-10.915, 4.559, 21.406], [-12.57, 6.861, 21.406], [-14.225, 4.559, 21.406], [-15.88, 6.861, 21.406], [-17.535, 4.559, 21.406], [-19.19, 6.861, 21.406], [-20.844, 4.559, 21.406], [-22.499, 6.861, 21.406], [-24.154, 4.559, 21.406], [-9.26, 6.861, 21.406], [-9.26, 4.559, 23.736], [-10.915, 6.861, 23.736], [-12.57, 4.559, 23.736], [-14.225, 6.861, 23.736], [-15.88, 4.559, 23.736], [-17.535, 6.861, 23.736], [-19.19, 4.559, 23.736], [-20.844, 6.861, 23.736], [-22.499, 4.559, 23.736], [-24.154, 6.861, 23.736]]}, "notes_on_the_results": {"warnings": ["The ceramic's top, from which the height is taken, is at its highest F, and 0.20 Å above the bare face's. Of the atoms in its outer 1 Å, 3 of 6 F have risen by 0.10 to 0.20 Å. The rest have kept their heights within 0.1 Å."]}, "run_times": ["search of a film's placings with PET-MAD (112 atoms): 45 s on 16 vCPUs (Intel Xeon).", "r²SCAN+rVV10 relaxation of a slab, 5 runs (40 to 112 atoms): 34 to 1,096 s each on 16 vCPUs (AMD EPYC, Intel Xeon).", "r²SCAN+rVV10 levels of a slab (112 atoms): 165 s on 16 vCPUs (Intel Xeon)."]}